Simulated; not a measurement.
{"formula": "RbTiI3", "space_group": "P1", "property": "orbital make-up of the electronic states", "method": {"name": "r²SCAN+U+rVV10 (U = 1.4 eV on Ti), with Löwdin's projections of the states", "program": "our DFT code", "known_error": "In our tests on eleven compounds of Cr to Ni, VASP's U, which acts on other orbitals than our DFT code's, gave the d states 1 to 9 points more of the valence edge, in one made the lowest empty state another band's, and moved the d states' centre up by up to 0.4 eV and the anion's p down by up to 0.6 in the five where those were compared, while another choice of orbitals often changes a share by 10 to 60% of itself."}, "notes": ["Our DFT code projects the states on free atoms' orbitals, made orthogonal by Löwdin's method, and our own script averages over energy, so counts and shares are approximate.", "A shell's centre is the mean energy of the middle 80% of its filled states, over all its element's atoms, and its marks are the means around their 10% and 90% points. Its count includes its share of the bonds, so a formally empty shell has one too.", "Energies are from the valence-band top, and states are counted down to −17 eV. A shell may have gaps between its marks, so its centre is a mean and needn't be a level. Weight in a distant band can pull a mark far out, and the centre too.", "The U lowers the filled states of the shell that it acts on and raises the empty ones, so these figures depend on its size.", "The shares of the highest filled and the lowest empty state are means over any states that are degenerate with them. Those within 0.3 eV can differ, since a flatter band nearby can outweigh that state.", "The rest of the states lies in shells that aren't named, such as most elements' outer s, or in no orbital, as between the atoms. Most metals' empty p shells aren't projected on, so their neighbours' counts and shares take in part of that weight.", "These states are calculated without spin–orbit coupling, which would split I 5p and Rb 4p.", "The remaining notes are on the crystal's structure and ground state.", "In our tests on five chlorides and bromides, the gap in r²SCAN with a U was up to 1.5 eV too narrow.", "r²SCAN+U+rVV10 can choose the wrong magnetic order, or give one to a crystal that really has none.", "With a U, an order of the d orbitals can distort a crystal far more than it really does."], "caution": "The crystal's structure or ground state is in some doubt; see the notes after the results.", "structure": {"cell": {"a": 6.936, "b": 13.943, "c": 24.178, "alpha": 89.93, "beta": 89.96, "gamma": 89.87}, "sites": [["Rb", "1a", 0, 0, 0], ["Rb", "1a", 0.0001, 0.0038, 0.3411], ["Rb", "1a", 0.0014, 0.4893, 0.1717], ["Rb", "1a", 0.0006, 0.4988, 0.4996], ["Rb", "1a", 0.0011, 0.5037, 0.8405], ["Rb", "1a", 0.003, 0.9909, 0.6715], ["Rb", "1a", 0.4977, 0.6574, 0.0002], ["Rb", "1a", 0.5003, 0.1584, 0.5008], ["Rb", "1a", 0.5004, 0.6728, 0.6698], ["Rb", "1a", 0.5006, 0.1733, 0.1704], ["Rb", "1a", 0.5033, 0.6624, 0.341], ["Rb", "1a", 0.5041, 0.164, 0.8407], ["Ti", "1a", 0.1991, 0.831, 0.5036], ["Ti", "1a", 0.1995, 0.331, 0.0039], ["Ti", "1a", 0.2006, 0.8314, 0.8373], ["Ti", "1a", 0.204, 0.3312, 0.3374], ["Ti", "1a", 0.3539, 0.3314, 0.671], ["Ti", "1a", 0.3551, 0.8313, 0.171], ["Ti", "1a", 0.6984, 0.8313, 0.8374], ["Ti", "1a", 0.7012, 0.8308, 0.5035], ["Ti", "1a", 0.7017, 0.3311, 0.0036], ["Ti", "1a", 0.7017, 0.3312, 0.3375], ["Ti", "1a", 0.8539, 0.3312, 0.671], ["Ti", "1a", 0.8551, 0.8311, 0.171], ["I", "1a", 0.1038, 0.2704, 0.58], ["I", "1a", 0.1041, 0.4982, 0.6865], ["I", "1a", 0.1048, 0.7719, 0.0796], ["I", "1a", 0.1054, 0.9979, 0.1873], ["I", "1a", 0.1066, 0.2231, 0.7462], ["I", "1a", 0.108, 0.7219, 0.2456], ["I", "1a", 0.4468, 0.9277, 0.4237], ["I", "1a", 0.4473, 0.9321, 0.7584], ["I", "1a", 0.4494, 0.4052, 0.0911], ["I", "1a", 0.4489, 0.4269, 0.9233], ["I", "1a", 0.449, 0.8979, 0.9274], ["I", "1a", 0.4499, 0.6627, 0.4958], ["I", "1a", 0.4506, 0.1629, 0.9949], ["I", "1a", 0.4508, 0.4311, 0.258], ["I", "1a", 0.4508, 0.9042, 0.5914], ["I", "1a", 0.4522, 0.3987, 0.4272], ["I", "1a", 0.4517, 0.6627, 0.8256], ["I", "1a", 0.4552, 0.1625, 0.3263], ["I", "1a", 0.603, 0.4391, 0.5956], ["I", "1a", 0.604, 0.9405, 0.0962], ["I", "1a", 0.6053, 0.1644, 0.6552], ["I", "1a", 0.6063, 0.3923, 0.7619], ["I", "1a", 0.6066, 0.6646, 0.1543], ["I", "1a", 0.6073, 0.8907, 0.2623], ["I", "1a", 0.9458, 0.9995, 0.8458], ["I", "1a", 0.9492, 0.4994, 0.3454], ["I", "1a", 0.949, 0.7592, 0.7493], ["I", "1a", 0.9488, 0.763, 0.414], ["I", "1a", 0.949, 0.9996, 0.515], ["I", "1a", 0.9504, 0.2302, 0.0828], ["I", "1a", 0.9495, 0.4996, 0.0159], ["I", "1a", 0.9513, 0.2625, 0.9144], ["I", "1a", 0.9509, 0.7353, 0.9177], ["I", "1a", 0.9524, 0.258, 0.2498], ["I", "1a", 0.952, 0.7292, 0.5822], ["I", "1a", 0.9542, 0.2362, 0.4181]], "relaxed_in": "r²SCAN+U+rVV10 (U = 1.4 eV on Ti)", "starting_structure": "a measured one from the Crystallography Open Database"}, "values": {"filled_shells": {"Rb 4p": {"electrons_per_atom": 6.0, "centre_eV": -11.49, "lower_mark_eV": -11.6, "upper_mark_eV": -11.4}, "Ti 3d": {"electrons_per_atom": 2.7, "centre_eV": -1.16, "lower_mark_eV": -3.8, "upper_mark_eV": -0.1}, "I 5p": {"electrons_per_atom": 5.5, "centre_eV": -2.76, "lower_mark_eV": -4.0, "upper_mark_eV": -1.7}}, "shares_within_0.3_eV_of_the_valence_band_top_percent": {"Ti 3d": 80, "I 5p": 18, "the rest": 2}, "shares_within_0.3_eV_of_the_conduction_band_bottom_percent": {"Ti 3d": 91, "I 5p": 5, "the rest": 5}, "shares_of_the_highest_filled_state_percent": {"Ti 3d": 77, "I 5p": 22, "the rest": 1}, "shares_of_the_lowest_empty_state_percent": {"Ti 3d": 91, "I 5p": 4, "the rest": 5}}, "ground_state": {"method": "r²SCAN+U+rVV10", "program": "our DFT code", "energy_above_hull_meV_per_atom": 0, "magnetic_order": "ferrimagnetic"}, "notes_on_the_results": {"notes": ["The highest energy at which Rb 4p holds most of the states is −11.42 eV, and the next band begins 6.50 eV above that.", "The remaining notes are on the crystal's structure and ground state.", "The crystal's structure is within 0.1 Å of space group P6_3.", "The crystal's relaxation began in space group P6_3cm with 30 atoms in the primitive cell, and didn't keep that symmetry.", "Its opposed Ti moments are equal, as in an antiferromagnet, and it counts as ferrimagnetic only because no symmetry relates their sites.", "The electrons with a U may settle in several states, and this is the lowest that a search found in this cell."]}, "run_times": {"this_property": ["Our DFT code, r²SCAN+U+rVV10 single point with density of states (60 atoms, 36 k-points, 96-point k-mesh for the density of states, spin-polarised): 57 min on 32 vCPUs (AMD EPYC)."]}}